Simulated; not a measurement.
{"formula": "Li2TcF6", "space_group": "P-31m", "property": "effective masses", "method": {"name": "r²SCAN without spin–orbit coupling or phonons, as the bare bands' conductivity masses, averaged over each edge's carriers at 300 K", "program": "The DFT code and BoltzTraP2 26.3.1"}, "notes": ["A carrier's mass is the harmonic mean over directions.", "The distance to the next band is the least at one k-point, among the states within 0.1 eV of the edge.", "The masses are averaged over magnetic domains.", "The moments are held in their order, which a real crystal may have lost at 300 K. Another order, even of nearly the same energy, can halve or double a heavy mass.", "Values are capped at 50 mₑ. A heavier mass is only rough, and the interpolation's noise can make it far too light.", "The remaining notes are on the crystal's structure and ground state.", "r²SCAN can choose the wrong magnetic order, or give one to a crystal that really has none."], "caution": "Some of these results are doubtful; see the notes after them.", "structure": {"cell": {"a": 4.907, "c": 4.493}, "sites": [["Li", "2c", "1/3", "2/3", 0], ["Tc", "1b", 0, 0, 0.5], ["F", "6k", 0.3233, 0, 0.2485]], "relaxed_in": "r²SCAN", "starting_structure": "a calculated one, made by putting other elements into a structure from the Materials Project or the Crystallography Open Database and relaxing it with the learned potential PET-OMat"}, "values": {"electron_mass_mₑ": "over 50", "electron_masses_by_direction_mₑ": {"in the ab plane": 42, "along c": "over 50"}, "electron_density_of_states_mass_mₑ": 38, "effective_density_of_conduction_states_at_300_K_per_cm3": 5.9e+21, "distance_to_the_next_conduction_band_of_its_spin_eV": 0.0, "hole_mass_mₑ": "over 50", "hole_masses_by_direction_mₑ": {"in the ab plane": "over 50", "along c": 46}, "hole_density_of_states_mass_mₑ": 28, "effective_density_of_valence_states_at_300_K_per_cm3": 3.8e+21, "distance_to_the_next_valence_band_of_its_spin_eV": 0.0}, "ground_state": {"method": "r²SCAN", "program": "dft", "energy_above_hull_meV_per_atom": 0, "magnetic_order": "antiferromagnetic"}, "notes_on_the_results": {"notes": ["Electrons: 41.6 mₑ in the ab plane and 360 along c, with a harmonic mean of 59. Their density-of-states mass, with all bands and valleys, is 38.0 mₑ. At the edge's own wavevector, the next band of its spin lies 0.03 eV higher. Among the states within 0.1 eV of the edge, that vertical distance falls to zero.", "Holes: 57 mₑ in the ab plane and 46.3 along c, with a harmonic mean of 53. Their density-of-states mass, with all bands and valleys, is 28.5 mₑ. At the edge's own wavevector, the next band of its spin lies 0.13 eV lower. Among the states within 0.1 eV of the edge, that vertical distance falls to zero.", "The magnetic cell is twice as large as the crystal's primitive cell. That folds the bands, so the next band can be the same one, brought from another wavevector.", "The remaining notes are on the crystal's structure and ground state.", "Without a U, the gap in r²SCAN of a compound with moments on an open d shell can be several times too narrow."], "on_the_method": {"known_error": "We have no test on magnets or on bands as narrow as its electrons' and holes', whose masses depend strongly on the functional, and whose real carriers often hop as small polarons."}}, "run_times": {"this_property": ["r²SCAN single point with band energies, 4 runs (18 atoms, 324 k-points, spin-polarised): from 14 s (bands at 93 k-points) to 25 s (bands at 320 k-points) on 16 vCPUs (AMD EPYC), summing to 76 s.", "BoltzTraP2, band interpolation and Boltzmann transport (18 atoms, 12 bands, 93 irreducible k-points): 7 s on 4 vCPUs (AMD EPYC).", "Together these used 21 vCPU-minutes."]}}